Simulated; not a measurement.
{"formula": "NaBaUO4", "space_group": "I4mm", "property": "magnetic ordering temperature, exchange couplings and magnons", "method": {"name": "r²SCAN+U (U = 1 eV on uranium) fit to collinear orders' energies, with a classical Monte Carlo", "program": "The DFT code and UppASD 6.0.2", "known_error": "Our tests had too few crystals with such spins to give its error."}, "notes": ["The couplings are from the energies of collinear orders, with the relaxed crystal held. 14 runs were made, in cells of up to 28 atoms. The k-meshes have 24 to 36 points.", "The Curie–Weiss temperature is much rougher than an ordering temperature, and can have the wrong sign where couplings compete.", "With the same couplings, quantum spins S would have mean-field and Curie–Weiss temperatures (S + 1)/S times as large as these classical ones.", "With a U the couplings and magnons may still be too strong. Classical spins order too low, which can hide that in the temperature.", "The remaining notes are on the crystal's structure and ground state.", "The ground state's moments on uranium are the spins alone, without the orbital moments that spin–orbit coupling brings. The real moments on uranium, and their order, may be quite different, or they may vanish.", "In our tests on UO₂, CeO₂ and CeF₃, the gap in r²SCAN+U was about 1 to 3 eV too narrow (against the measured gaps in Chen and Kaltsoyannis, J. Phys. Chem. C 126, 11426, 2022; Lukens et al., Chemical Science, 2023; and Itoh et al., Journal of Luminescence, 2009).", "With spin–orbit coupling a gap in r²SCAN+U is usually too narrow, so it needn't be nearer the real one than the gap without.", "r²SCAN+U can choose the wrong magnetic order, or give one to a crystal that really has none."], "caution": "Some of these results are doubtful; see the notes after them.", "values": {"neel_temperature_K": null}, "structure": {"cell": {"a": 4.375, "c": 12.947}, "sites": [["Na", "2a", 0, 0, 0], ["Ba", "2a", 0, 0, 0.3053], ["U", "2a", 0, 0, 0.6527], ["O", "2a", 0, 0, 0.4965], ["O", "2a", 0, 0, 0.8153], ["O", "4b", 0, 0.5, 0.1609]], "relaxed_in": "r²SCAN+U (U = 1 eV on uranium)", "starting_structure": "a calculated one from the Alexandria database"}, "ground_state": {"method": "r²SCAN+U", "program": "dft", "energy_above_hull_meV_per_atom": 77, "magnetic_order": "antiferromagnetic"}, "notes_on_the_results": {"notes": ["Because of the f moments of U, none of the figures below is given as a value.", "They are fitted to E = −Σ J e·e over pairs of unit vectors, so a positive J favours parallel spins. There are 4 couplings, out to 8.7 Å, which take in those of longer bonds. The fit misses the energies by 0.00 meV per spin, where those energies span 6.0 meV per spin. The spins are U 1.0 μB, by the orders' net moments. Spin–orbit coupling is left out, and the functional describes the f moments of U badly, so what follows may be far from the truth.", "The chief couplings in meV, each with the first atom's number of such neighbours and how their spins lie: U–U −1.49 (4 at 4.37 Å, opposed), −0.01 (4 at 6.19 Å, parallel), 0.00 (8 at 7.17 Å, half opposed), −0.02 (4 at 8.75 Å, parallel).", "All of one atom's couplings add up to: U +5.83 meV. In such a sum each counts as positive where it favours this order. In the model, parallel spins lie 5.9 meV per spin above this order, with the structure held.", "In the model this order is stable against every small turn, so no spiral, canting or other order lies lower.", "In a classical Monte Carlo (UppASD) it orders at 9.2 K, against 23 K in mean field. In one direction its order has next to no stiffness, since its layers or chains are hardly coupled or since couplings cancel, and a lone layer or chain of such spins never quite orders. So the Monte Carlo's figure is only an estimate: the temperature at which the order spreads across the finite sample that was simulated, or across one of its layers. Whether and where the real crystal orders would depend on its anisotropy and on quantum fluctuations, which are left out. The Curie–Weiss temperature is −23 K for these classical spins.", "Magnons, by UppASD's linear spin-wave theory without anisotropy: their band is 12 meV wide, and long waves travel at 5.4 km/s in the fastest direction. The long waves' speed in the slowest direction couldn't be settled."]}, "run_times": {"this_property": ["r²SCAN+U single point, 10 runs (spin-polarised): from 16 s (14 atoms, 36 k-points) to 1.9 min (28 atoms, 24 k-points) on 4 vCPUs (AMD EPYC), summing to 7.2 min.", "r²SCAN+U single point, 4 runs (28 atoms, 24 k-points, spin-polarised): 26 to 68 s each on 16 vCPUs, summing to 2.8 min.", "UppASD, classical Heisenberg Monte Carlo temperature scan with the model's ground state and spin waves (2 spins and 20 couplings per cell, supercells of some thousands of spins): 42 s on 16 vCPUs (AMD EPYC).", "Together these used 85 vCPU-minutes."]}}